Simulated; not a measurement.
{"formula": "K2Cd2TeO6", "space_group": "C2/m", "property": "electric field gradients and quadrupole couplings", "method": {"name": "r²SCAN", "program": "dft", "known_error": "In our tests on 74 crystals, 83 quadrupole couplings of various elements lay typically 10% from the measured ones, and within 25% four times in five, though small ones can be far off."}, "notes": ["The gradients are for atoms at rest. Vzz is the tensor's principal value of largest size. A coupling is the size of eQVzz/h, for the isotope's tabulated quadrupole moment Q (Stone, IAEA, INDC(NDS)-0833, 2021). A site's number counts its element's sites in the structure's order.", "Spin–orbit coupling is left out, which can move the gradients at and beside Te. In our tests it moved some heavy elements' by next to nothing, and Bi's in Bi₂Se₃ by over half.", "The remaining notes are on the crystal's structure and ground state.", "The gap of an oxide of Zn, Cd, In or tetravalent Sn in r²SCAN is often half the real one."], "structure": {"cell": {"a": 5.785, "b": 9.704, "c": 6.517, "beta": 109.08}, "sites": [["K", "4g", 0, 0.1797, 0], ["Cd", "4h", 0, 0.3366, 0.5], ["Te", "2c", 0, 0, 0.5], ["O", "4i", 0.2142, 0, 0.3221], ["O", "8j", 0.2044, 0.1444, 0.6796]], "relaxed_in": "r²SCAN", "starting_structure": "a calculated one from the Alexandria database"}, "values": {"sites": {"K": {"Vzz_1e21_V_per_m2": -3.78, "asymmetry": 0.58, "Vzz_axis": "at 46° to its shortest bond (to O)", "isotope": "39K", "quadrupole_coupling_size_MHz": 5.5, "highest_NQR_line_MHz": 2.9}, "Cd": {"Vzz_1e21_V_per_m2": 8.82, "asymmetry": 0.13}, "Te": {"Vzz_1e21_V_per_m2": 2.07, "asymmetry": 0.56}, "O1": {"Vzz_1e21_V_per_m2": 9.81, "asymmetry": 0.05, "isotope": "17O", "quadrupole_coupling_size_MHz": 6.07, "highest_NQR_line_MHz": 1.82}, "O2": {"Vzz_1e21_V_per_m2": 10.1, "asymmetry": 0.16, "isotope": "17O", "quadrupole_coupling_size_MHz": 6.28, "highest_NQR_line_MHz": 1.87}}}, "ground_state": {"method": "r²SCAN", "program": "dft", "energy_above_hull_meV_per_atom": 0, "magnetic_order": "none"}, "run_times": {"this_property": ["r²SCAN single point with electric field gradients (11 atoms, 240 k-points): 20 s on 4 vCPUs (Intel Xeon)."]}}